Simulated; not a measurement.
{"formula": "BaRuF6", "space_group": "P-1", "property": "electric field gradients and quadrupole couplings", "method": {"name": "r²SCAN", "program": "dft", "known_error": "In our tests on 74 crystals, none a known magnet or with a U, 83 quadrupole couplings lay typically 10% from the measured ones, but small ones can be far off, and in four salts with nearly degenerate d orbitals Fe's Mössbauer splittings were mostly 1.6 to 3 times too large."}, "notes": ["The gradients are for atoms at rest. Vzz is the tensor's principal value of largest size. A coupling is the size of eQVzz/h, for the isotope's tabulated quadrupole moment Q (Stone, IAEA, INDC(NDS)-0833, 2021). A site's number counts its element's sites in the structure's order.", "The gradients are those of the magnetic state, whose order, uneven filling of the orbitals or slight distortion can give a site a gradient or an asymmetry that the structure's symmetry forbids. Where it makes a site's atoms differ, the largest is given. An NQR line leaves out the hyperfine field of that order, which would split it.", "The remaining notes are on the crystal's structure and ground state.", "r²SCAN can choose the wrong magnetic order, or give one to a crystal that really has none."], "caution": "The crystal's structure or ground state is in some doubt; see the notes after the results.", "structure": {"cell": {"a": 4.824, "b": 4.858, "c": 5.02, "alpha": 97.83, "beta": 98.12, "gamma": 98.01}, "sites": [["Ba", "1a", 0, 0, 0], ["Ru", "1h", 0.5, 0.5, 0.5], ["F", "2i", 0.1774, 0.272, 0.5731], ["F", "2i", 0.2637, 0.5683, 0.1764], ["F", "2i", 0.429, 0.8266, 0.7348]], "relaxed_in": "r²SCAN", "starting_structure": "a calculated one from the Alexandria database"}, "values": {"sites": {"Ba": {"Vzz_1e21_V_per_m2": 4.9, "asymmetry": 0.72, "Vzz_axis": "towards a neighbouring F", "isotope": "137Ba", "quadrupole_coupling_size_MHz": 28.0, "highest_NQR_line_MHz": 15.2}, "Ru": {"Vzz_1e21_V_per_m2": 23.3, "asymmetry": 0.26, "isotope": "101Ru", "quadrupole_coupling_size_MHz": 259, "highest_NQR_line_MHz": 76.7}, "F1": {"Vzz_1e21_V_per_m2": 12.2, "asymmetry": 0.16}, "F2": {"Vzz_1e21_V_per_m2": 13.6, "asymmetry": 0.26}, "F3": {"Vzz_1e21_V_per_m2": 13.7, "asymmetry": 0.41}}}, "ground_state": {"method": "r²SCAN", "program": "dft", "energy_above_hull_meV_per_atom": 0, "magnetic_order": "ferromagnetic", "kind_of_order_is_decided_in_this_method": false}, "notes_on_the_results": {"notes": ["The remaining notes are on the crystal's structure and ground state.", "The crystal's relaxation began in space group R-3 with 8 atoms in the primitive cell, and didn't keep that symmetry.", "The magnetic order is undecided, since the lowest states are too close to rank with confidence.", "Without a U, the gap in r²SCAN of a compound with moments on an open d shell can be several times too narrow.", "The ground state leaves out spin–orbit coupling, which is strong on Ru, and can change or remove the moments, and with them the order and any gap."]}, "run_times": {"this_property": ["r²SCAN single point with electric field gradients (8 atoms, 360 k-points, spin-polarised): 25 s on 16 vCPUs (AMD EPYC)."]}}